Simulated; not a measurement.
{"formula": "Rb3Sb", "space_group": "P6_3/mmc", "property": "self-trapping of a carrier as a small polaron", "of": {"carrier": "electron"}, "method": {"name": "r²SCAN+rVV10 supercell at one k-point, searched from several distortions in PBEsol, with the carrier's self-interaction avoided by taking its energy from an orbital of the distorted, neutral cell and its forces from a run with a twentieth of it", "program": "VASP 6.6.1, with our DFT code for the permittivities", "known_error": "In 34 cases in oxides and halides, of which only three were free holes, it agreed with measurement on whether a carrier traps itself."}, "notes": ["A starting distortion around a single atom was calculated for Rb, and for no other element.", "The values leave out spin–orbit coupling."], "caution": "Some of these results are doubtful; see the notes after them.", "values": {"trapping_energy_eV": 0.0}, "structure": {"cell": {"a": 6.306, "c": 11.124}, "sites": [["Rb", "2b", 0, 0, 0.25], ["Rb", "4f", "1/3", "2/3", 0.5837], ["Sb", "2c", "1/3", "2/3", 0.25]], "relaxed_in": "r²SCAN+rVV10", "starting_structure": "a calculated one from the Materials Project"}, "ground_state": {"method": "r²SCAN+rVV10", "program": "our DFT code", "energy_above_hull_meV_per_atom": 0, "magnetic_order": "none"}, "notes_on_the_results": {"notes": ["The supercell has 48 atoms, and its images lie 10.9 Å apart. In that cell, at one mean-value k-point, away from Γ, VASP relaxed three starting distortions with PBEsol, in which none bound the electron, and then the likeliest of them with r²SCAN+rVV10. In r²SCAN+rVV10, at that k-point, the undistorted cell's lowest empty orbital is 67% on Rb and 33% on Sb, counting only what lies within spheres about the atoms, which would miss much of it if it is s-like.", "No self-trapped electron was found. From the likeliest starting structure it spread too far to count as localised in both functionals, even when the forces that it exerts on the atoms were artificially increased. So the trapping energy is given as 0. A large polaron, wider than the cell, isn't ruled out.", "Another form of this crystal is 3 meV per atom lower, so this one may be unstable to a distortion that this supercell can't hold.", "The remaining notes are on the crystal's structure and ground state.", "In r²SCAN+rVV10, a gap as narrow as this crystal's is often half the real one, or less."]}, "run_times": {"this_property": ["Our DFT code, r²SCAN single point, 2 runs (8 atoms): 7 s (32 k-points) and 16 s (144 k-points) on 4 vCPUs (AMD EPYC).", "Our DFT code, r²SCAN single point with band energies, 2 runs (8 atoms, 75 k-points): 15 s (bands at 39 k-points) and 23 s (bands at 56 k-points) on 4 vCPUs (AMD EPYC).", "Our DFT code, r²SCAN DFPT Γ-point phonons, permittivity and Born charges with their ground state (8 atoms, 144 k-points, further k-points of its own for the field's response): 70 s on 16 vCPUs (AMD EPYC).", "Our DFT code, r²SCAN DFPT Γ-point phonons with their ground state (8 atoms, 600 k-points): 84 s on 16 vCPUs (AMD EPYC)."]}}